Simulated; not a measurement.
{"formula": "Au2In2Ga", "space_group": "P2_1/m", "property": "electric field gradients and quadrupole couplings", "method": {"name": "r²SCAN", "program": "dft", "known_error": "In our tests on 74 crystals, 83 quadrupole couplings of various elements lay typically 10% from the measured ones, and within 25% four times in five, though small ones can be far off."}, "notes": ["Spin–orbit coupling is left out, which can move the gradients at and beside Au and In. In our tests it moved some heavy elements' by next to nothing, and Bi's in Bi₂Se₃ by over half."], "caution": "Some of these results are doubtful; see the notes after them.", "structure": {"cell": {"a": 4.504, "b": 4.678, "c": 11.082, "beta": 101.72}, "sites": [["Au", "2e", 0.0362, 0.25, 0.0729], ["Au", "2e", 0.3268, 0.25, 0.6533], ["In", "2e", 0.7473, 0.25, 0.4931], ["In", "2e", 0.9006, 0.25, 0.8017], ["Ga", "2e", 0.6006, 0.25, 0.2031]], "relaxed_in": "r²SCAN", "starting_structure": "a calculated one from the Alexandria database"}, "values": {"sites": null}, "ground_state": {"method": "r²SCAN", "program": "dft", "energy_above_hull_meV_per_atom": 79, "magnetic_order": "none"}, "notes_on_the_results": {"notes": ["The gradients are for atoms at rest. Vzz is the tensor's principal value of largest size, in 10²¹ V/m², and η its asymmetry. C_Q is the size of eQVzz/h, for ¹⁹⁷Au, which has spin 3/2 and Q = +547 mb (Stone, IAEA, INDC(NDS)-0833, 2021). A site's number counts its element's sites in the structure's order. None is given as a value, since a gradient at Au didn't settle.", "At Au1, Vzz = +14.5 along a and η = 0.58, so ¹⁹⁷Au has C_Q = 192 MHz and its NQR line at 102 MHz.", "The gradient at Au2 didn't settle, since its Vzz of about −1.04 changes by 0.51 on a coarser mesh of k-points.", "By Löwdin's projections, Au1's d orbitals hold 9.64 electrons, and dxy + dx²−y² − (dxz + dyz)/2 − dz² is −0.02, with z along the axis of Vzz. These counts move charge from anions to cations, so they compare only between sites with like neighbours, and to about 0.03 electron. A positive imbalance makes Vzz more positive, but uneven p orbitals, which aren't counted, often outweigh it.", "Vzz at other sites: In1 +1.88, In2 +4.47, Ga −1.25.", "At another element's site that isn't called unsure, a coarser mesh of k-points may change the gradient by up to a quarter, or by 0.04 × 10²¹ V/m² where it is small.", "The remaining notes are on the crystal's structure and ground state.", "The crystal's structure is within 0.1 Å of space group Cmcm."]}, "run_times": {"this_property": ["r²SCAN single point with electric field gradients, 2 runs (10 atoms, 800 eV cutoff): 63 s (840 k-points) and 2.5 min (1,800 k-points) on 16 vCPUs (AMD EPYC).", "r²SCAN single point (10 atoms, 396 k-points): 29 s on 16 vCPUs (Intel Xeon).", "Together these used 65 vCPU-minutes."]}}